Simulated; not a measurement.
{"formula": "CrAlP", "space_group": "I4mm", "property": "spin–orbit splittings at the band edges", "method": {"name": "r²SCAN with spin–orbit coupling", "program": "dft", "known_error": "In our tests on 11 semiconductors with no atom heavier than tellurium, r²SCAN's split-off energies were typically 5% under the measured ones (in Carrier and Wei, arXiv:cond-mat/0403409), while its gaps are usually too narrow, and its spin splittings have had only one test against measurement (Sakano et al., arXiv:1205.3005)."}, "notes": ["The bands, and so the gap, were made self-consistent with spin–orbit coupling, with no atom moved.", "Coordinates of k are in the reciprocal axes of the conventional cell.", "The remaining notes are on the crystal's structure and ground state.", "r²SCAN puts the magnetic metals Cr, Fe and Co too low in energy beside many of their compounds, so one that has been made can seem unstable, most of all where that element is among its competing phases."], "caution": "Some of these results are doubtful; see the notes after them.", "values": {"r²SCAN_gap_without_the_coupling_eV": 0.14, "r²SCAN_gap_with_the_coupling_eV": 0.12, "valence_top_at": "zone-boundary point k = (0, 0, 1)", "conduction_bottom_at": "near k = (0.19, 0, 1)", "valence_spin_splitting_meV": 0, "valence_spin_splitting_coefficient_α_eV_Å": 0.13, "conduction_spin_splitting_meV": 50}, "structure": {"cell": {"a": 3.032, "c": 7.942}, "sites": [["Cr", "2a", 0, 0, 0], ["Al", "2a", 0, 0, 0.3156], ["P", "2a", 0, 0, 0.6308]], "relaxed_in": "r²SCAN", "starting_structure": "a calculated one from the Alexandria database"}, "ground_state": {"method": "r²SCAN", "program": "dft", "energy_above_hull_meV_per_atom": 208, "magnetic_order": "none"}, "notes_on_the_results": {"notes": ["r²SCAN's gap with the coupling, 0.12 eV, is well under HSE06's with spin–orbit coupling, 0.57, which can make the spin splittings many times too large.", "Without the coupling, neither edge is a threefold level that lies clear of the other bands, so no split-off energy is given.", "Spins at the valence edge: the band's two branches lie within 1 meV of each other. Near the zone-boundary point k = (0, 0, 1) they part by 2αk, with a linear coefficient α of 0.13 eV Å across [0 0 1] and next to nothing along it. The spins circle round the point at right angles to k, in Rashba's pattern. Their component along any one axis makes up at most 50% of their squared length, with each direction of k weighted by its splitting squared. Rashba's pattern makes up 100% of the spins' squared length, with the same weights.", "Spins at the conduction edge: the band's two branches lie 50 meV apart. The edge is a valley away from the k-points at which time reversal makes them meet, so it has no linear coefficient.", "The remaining notes are on the crystal's structure and ground state.", "In r²SCAN, a gap as narrow as this crystal's is often half the real one, or less."]}, "run_times": {"this_property": ["r²SCAN+SOC single point with band energies (3 atoms, 400 k-points, with a search for the band edges over many further k-points): 10 s on 4 vCPUs (AMD EPYC)."]}}